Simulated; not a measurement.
{"formula": "NbV5Ru4", "space_group": "P4/mmm", "property": "plasma frequency and Fermi velocity", "method": {"name": "r²SCAN", "program": "The DFT code and BoltzTraP2 26.3.1", "known_error": "In our tests on 28 metals, its plasma frequencies missed the measured ones by 13% in the median and were mostly too high, most of all in the magnets Fe and FeSn, at 1.7 and 2.6 times the measured."}, "notes": ["BoltzTraP2 interpolated the bands from 9315 irreducible k-points. The sums over the Fermi surface are at 300 K, without spin–orbit coupling. The plasma frequency is Drude's, unscreened. All electrons are taken to have one mean free path λ, which isn't calculated. Correlations that make electrons heavier are left out.", "These are the figures of the magnetic order that is given, and can change much with that order.", "The remaining notes are on the crystal's structure and ground state.", "r²SCAN can give a metal moments that are too large, or that the real one lacks, and can choose the wrong order."], "values": {"plasma_frequency_eV": 3.53, "rms_fermi_velocity_1e5_m_per_s": 2.78, "resistivity_times_mean_free_path_1e-16_ohm_m2": 12.3, "lowest_plasma_frequency_eV": 1.69, "highest_plasma_frequency_eV": 4.16, "resistivity_times_mean_free_path_along_best_axis_1e-16_ohm_m2": 8.83, "resistivity_times_mean_free_path_along_worst_axis_1e-16_ohm_m2": 55.5}, "structure": {"cell": {"a": 3.016, "c": 15.226}, "sites": [["Nb", "1a", 0, 0, 0], ["V", "1d", 0.5, 0.5, 0.5], ["V", "2h", 0.5, 0.5, 0.1065], ["V", "2h", 0.5, 0.5, 0.3038], ["Ru", "2g", 0, 0, 0.2058], ["Ru", "2g", 0, 0, 0.4032]], "relaxed_in": "r²SCAN", "starting_structure": "a calculated one from the Alexandria database"}, "ground_state": {"method": "r²SCAN", "program": "dft", "energy_above_hull_meV_per_atom": 86, "magnetic_order": "antiferromagnetic"}, "notes_on_the_results": {"notes": ["The plasma frequency is 4.16 eV in the ab plane and 1.69 along c, with a root mean square of 3.53. On their own k-mesh, these sums have 0.86 states per eV and atom at the Fermi level.", "The resistivity times λ is 8.83 × 10⁻¹⁶ Ω m² in the ab plane and 55.5 along c, with a harmonic mean of 12.3."]}, "run_times": {"this_property": ["r²SCAN single point with band energies, 66 runs (20 atoms, 392 k-points, spin-polarised): from 55 s (bands at 120 k-points) to 2.9 min (bands at 266 k-points) on 16 vCPUs, summing to 1.7 h.", "BoltzTraP2, band interpolation and Boltzmann transport, 5 runs (20 atoms): from 6 s (40 bands, 42 irreducible k-points) to 30 s (46 bands, 1,334 irreducible k-points) on 4 vCPUs, summing to 76 s.", "BoltzTraP2, band interpolation and Boltzmann transport, 2 runs (20 atoms, 46 bands): 2.2 min (3,379 irreducible k-points) and 8.1 min (9,315 irreducible k-points) on 32 vCPUs.", "Together these used 33 vCPU-hours."]}}